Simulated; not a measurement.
{"formula": "Nd4InSbS9", "space_group": "P4_32_12", "property": "a calculation that gave no result", "of": "relaxed structure and ground state", "method": {"name": "MS2", "program": "VASP 6.6.1", "in_general": "The crystal is relaxed with density functional theory in VASP, a plane-wave PAW code, using MS2, a meta-GGA functional, with spin. DFT starts from a learned potential's guess (PET-MAD or PET-OMat) where that lies near the starting structure, and from the starting structure too where the guess goes far. A few collinear magnetic orders are tried wherever a moment survives, and the relaxation keeps the starting symmetry unless such an order lowers it. All this is at 0 K, for perfectly ordered crystals, without zero-point energy, spin–orbit coupling, a Hubbard U or long-range dispersion forces. VASP gives the energies, forces and stresses, and our own optimiser moves the atoms and the cell, with the stress corrected for the finite cutoff. In our tests, runs on one structure settled in states up to 0.17 eV per atom apart, and volumes were up to 8% too small."}, "notes": ["Its times may leave out other runs that it had begun."], "structure": {"relaxed_in": null, "starting_structure": "a measured one from the Crystallography Open Database", "before_relaxation": {"space_group": "P4_32_12", "cell": {"a": 10.072, "c": 27.829}, "sites": [["Nd", "8b", 0.0016, 0.233, 0.3007], ["Nd", "8b", 0.0103, 0.3494, 0.4472], ["Nd", "8b", 0.0562, 0.7277, 0.5924], ["Nd", "8b", 0.0597, 0.2756, 0.5883], ["In", "8b", 0.013, 0.7957, 0.4531], ["Sb", "8b", 0.0092, 0.1414, 0.8054], ["S", "4a", 0.193, 0.193, 0], ["S", "4a", 0.8165, 0.8165, 0], ["S", "8b", 0.001, 0.4967, 0.7814], ["S", "8b", 0.0036, 0.6021, 0.401], ["S", "8b", 0.0047, 0.9904, 0.3989], ["S", "8b", 0.0099, 0.1771, 0.7112], ["S", "8b", 0.02, 0.812, 0.7003], ["S", "8b", 0.1766, 0.7015, 0.8736], ["S", "8b", 0.1899, 0.2981, 0.372], ["S", "8b", 0.1975, 0.7934, 0.9943]]}}, "notes_on_the_results": {"notes": ["It was stopped before it finished."]}, "run_times": {"this_calculation": ["The learned potential PET-OMat, first guess at the structure, which DFT may not use (120 atoms): 18 s on 4 vCPUs (Intel Xeon).", "VASP, MS2 single point, unfinished (120 atoms, 4 k-points, spin-polarised, light settings): 6.0 h on 16 vCPUs (AMD EPYC).", "Together these used 96 vCPU-hours."]}}